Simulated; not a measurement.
{"formula": "NaCl", "space_group": "Fm-3m", "property": "the optical frequencies, with the atoms that move in each", "method": {"name": "lattice dynamics at Γ, starting from the crystal as relaxed in r²SCAN+D3", "program": "our DFT code", "run_in": "r²SCAN+D3", "as_run": ["Our DFT code calculated the vibrations at Γ by perturbation theory in r²SCAN+D3, for the relaxed crystal."], "in_general": "The harmonic frequencies at the zone centre of the primitive cell are calculated in the ground state's own method and magnetic order, for a metal or an insulator. They leave out the longitudinal shift, anharmonicity and the rest of the zone, so they can't show that a crystal is stable. Against 15 or more crystals' measurements, r²SCAN's and HSE06's highest frequency was typically 2 or 3% off, more if soft. Our DFT code gives the force constants, or VASP the forces on displaced atoms, from which our own scripts take them. The scripts impose the crystal's symmetry and the acoustic sum rule, and find the modes."}, "notes": ["Our DFT code calculated the vibrations at Γ by perturbation theory in r²SCAN+D3, for the relaxed crystal."], "values": {"lowest_optical_vibration_at_Γ_in_cm⁻¹": 185, "highest_vibration_at_Γ_without_the_longitudinal_shift_in_cm⁻¹": 185}, "structure": {"cell": {"a": 5.555}, "sites": [["Na", "4a", 0, 0, 0], ["Cl", "4b", 0.5, 0.5, 0.5]], "relaxed_in": "r²SCAN+D3", "starting_structure": "a measured one from the Crystallography Open Database"}, "notes_on_the_results": {"notes": ["Optical vibrations at Γ in cm⁻¹: 185 (×3). Its kinetic energy is 61% Na and 39% Cl. In a polar crystal these are the transverse frequencies.", "Each element's frequency in cm⁻¹, if one of its atoms moved in every primitive cell, all in step, with the other atoms held, as a root mean square over sites and directions: Na 144 and Cl 116. That leaves out the forces between an atom and its own copies, the nearest 3.9 Å away, so an atom that moved alone could be far faster. The root mean square of all the frequencies at Γ, with the three acoustic ones as zero, is 131 cm⁻¹."]}, "run_times": {"this_calculation": ["Our DFT code, r²SCAN+D3 DFPT Γ-point phonons with their ground state (2 atoms, 6×6×6 k-mesh): 4 s on 4 vCPUs (Intel Xeon)."]}}